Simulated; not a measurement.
{"formula": "WSe2", "space_group": "P6_3/mmc", "property": "point defect", "of": {"defect": "O on Se's site"}, "method": {"name": "HSE06 supercell at one k-point, with the atoms relaxed from where r²SCAN+rVV10 left them after a search in PBEsol, and corrected for its size, with r²SCAN+rVV10's changes of energy in a larger supercell of 114 atoms", "program": "VASP 6.6.1, with our DFT code for the band gap and the permittivities, and pydefect 0.10.1 for the correction", "known_error": "This sort of defect wasn't checked systematically, but donors' levels deeper than 0.1 eV were 0.3 eV from measured ones on average, and anion vacancies' 0.5 eV; those tests had no larger supercell and no relaxation in the hybrid."}, "notes": ["Charges from +2 to −2 were calculated, in a supercell of 54 atoms whose images lie 9.9 Å apart. There, at one mean-value k-point, away from Γ, VASP relaxed 14 defect structures with PBEsol, and then, with r²SCAN+rVV10, the best at each charge that the defect held. A relaxation stops, often at its first step in the second functional, once it is predicted to gain under 4 meV more in the first or 8 meV in the second, and that gain is counted. One that runs out of steps may have up to 50 meV left. The size correction (after Kumagai and Oba) uses a static permittivity of 6.4 to 14.6 by axis.", "An electron that might trap itself beside it wasn't sought. Only the nearest neighbours are listed, so longer bonds may be left out.", "The remaining notes are on the crystal's structure and ground state.", "The gap in r²SCAN+rVV10 is typically 20 to 30% too narrow, by our tests."], "structure": {"cell": {"a": 3.3, "c": 13.149}, "sites": [["W", "2c", "1/3", "2/3", 0.25], ["Se", "4f", "1/3", "2/3", 0.6233]], "relaxed_in": "r²SCAN+rVV10", "starting_structure": "a measured one from the Crystallography Open Database"}, "values": {"host_band_gap_eV": 1.52, "stable_charges": [0], "transition_levels": []}, "ground_state": {"method": "r²SCAN+rVV10", "program": "our DFT code", "energy_above_hull_meV_per_atom": 0, "magnetic_order": "none"}, "notes_on_the_results": {"notes": ["VASP then relaxed the perfect cell and one of the defect's structures in HSE06, on the same lattice but without dispersion forces. The perfect cell's atoms moved by up to 0.02 Å, which gained 0.13 eV, and the defect's structures were given the same moves beforehand. The valence-band top is the perfect cell's highest level, moved by r²SCAN's step from its k-point to the true top. The gap of 1.52 eV is HSE06's by our DFT code on r²SCAN's structure, plus the 0.02 eV by which relaxing widened it at the cell's k-point. These values leave out spin–orbit coupling, which narrows the ground state's gap by 0.08 eV.", "With r²SCAN+rVV10, VASP also relaxed the states that are stable or nearly so in a larger supercell, of 114 atoms whose images lie 14.4 Å apart, and corrected them likewise. That changed their energies by −0.05 eV at 0. HSE06 wasn't run in that cell, and its energies at those charges are given the same changes.", "The defect is neutral at every Fermi level, with no level found in the gap. No positive state was found to be stable in the gap. No negative state was found to be stable in the gap.", "Counting from the valence-band top, the study from r²SCAN+rVV10's energies, in HSE06's gap of 1.50 eV on r²SCAN's structure, has no level in the gap.", "At a charge of 0, it has 3 W at 2.07 Å, where Se had 3 W at 2.52 Å, and lies 0.6 Å off the site.", "The defect's own relaxation in HSE06 gained 0.00 eV at 0."]}, "run_times": {"this_property": ["Our DFT code, r²SCAN single point, 2 runs (6 atoms): 4 s (363 k-points) and 6 s (98 k-points) on 4 vCPUs.", "Our DFT code, r²SCAN single point with band energies, 3 runs (6 atoms): from 4 s (98 k-points, bands at 27 k-points) to 15 s (243 k-points, bands at 4 k-points) on 4 vCPUs, summing to 28 s.", "Our DFT code, HSE06 single point with band energies (6 atoms, 128 k-points, bands at 3 k-points): 21 s on 16 vCPUs (AMD EPYC).", "Our DFT code, r²SCAN DFPT Γ-point phonons, permittivity and Born charges with their ground state (6 atoms, 128 k-points, 128-point k-mesh for the density and further k-points of its own for the field's response): 44 s on 4 vCPUs (AMD EPYC 9R45).", "pydefect, finite-size charge corrections, 13 runs: 2 s each on 4 vCPUs, summing to 26 s.", "Its runs, timed or not, include those on the perfect crystal, and the semilocal search for the defect's structures."]}}